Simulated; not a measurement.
{"material": "A free film of tetragonal (P4₂/nmc) ZrO2 with (112) faces, 8 layers of cations thick, at its crystal's own lattice, with 1 × (HF taken up) on each face of the cell", "series": ["A free film of tetragonal (P4₂/nmc) ZrO2 with (112) faces, 8 layers of cations thick, at its crystal's own lattice, with both faces ended alike. What changes is the ending.", "A free film of a compound in the phase tetragonal (P4₂/nmc) with (112) faces, 8 layers of cations thick, at its crystal's own lattice, with 1 × (HF taken up) on each face of the cell. What changes is the compound.", "A free film of ZrO2 with faces that come from the fluorite cube's {110}, 8 layers of cations thick, at its crystal's own lattice, with 1 × (HF taken up) on each face of the cell. What changes is the phase and its face.", "A free film of tetragonal (P4₂/nmc) ZrO2 with (112) faces, 8 layers of cations thick, at its crystal's own lattice, with n × (HF taken up) on each face of the cell. What changes is the number n."], "method": "Plane-wave PAW DFT in VASP 6.6.1, with static nuclei and a 600 eV cutoff, on a neutral periodic film of Zr16O32H2F2 with 14 Å of vacuum and a dipole correction. It was cut from the crystal's r²SCAN+rVV10 structure (indexed on a cell of 3.595, 3.595 and 5.204 Å at 90.0°, 90.0° and 90.0°), with a face of 5.084 × 7.275 Å at 90.0°. Energies are on a 2×1 k-mesh that is shifted off Γ. Levels are on a 2×2 one with Γ, which can miss a band's edge, and so are HSE06's energies, as differences from r²SCAN+rVV10's. One-shot HSE06 is HSE06's energy and levels on r²SCAN+rVV10's orbitals, without self-consistency. There is no vibrational energy, substrate or electrode. The learned potential PET-MAD, with an electrostatic term of ours, relaxed 423 arrangements of a face on 1 cut of the crystal, with the inside held, and then 48 whole films. It also relaxed 5 starts made from the forms that like films take at another thickness or strain, in a smaller cell or in a like compound. This film comes from such a start. With steps from PET-MAD, r²SCAN+rVV10 relaxed 6 structures, and this is the lowest that keeps the phase. The others ended +0.02, +0.07, +0.08, +0.09 and -0.47 eV from it. No larger cell was searched, and no other phase unless this film or a like one fell into it. Every atom was free, with no symmetry. The other functionals' values are single points on that structure and on its crystal's. By our own marks, a film keeps its phase if at most a twentieth of its middle layers' bonds break, as few are new, and as vectors they lie within 0.3 Å of the crystal's on average, and keep 40% of the differences between their lengths. A bond that moves by over 1.2 Å counts as broken.", "known_errors": ["We have no measured energy for this sort of ending.", "The crystals' ionisation energies in HSE06, one-shot or self-consistent, against 9 from photoemission on oxides and GaN: 7% off on average (our mark is 10%), and 3 are too large in size; the changes between them are 71% off (mark 50%), and 24 of 27 go the right way. This missed our marks.", "A search with twice the effort, from another seed, found a lower form, by over 0.02 J/m², in 3 of 34 films with an ending or moved ions that keep their phase. The largest gain was 0.09 J/m², or 8% of their mean surface energy.", "The records give the forms so found, but a film with no such start may have missed as much.", "With hydrogen on the faces, the levels depend on which of several nearly tied arrangements is lowest. In 33 of our first 94 watered films with several forms, those within 0.1 eV of each other differed by over 0.5 eV in the vacuum's step, and by up to 1.9 eV, or 30% of an ionisation energy.", "In PBEsol, Quantum ESPRESSO's energies for each area differ from VASP's by 1.1% on average, in 82 of our bare films.", "On average over the 319 of our bare ZrO2 films that had both, one-shot HSE06 differs from self-consistent HSE06 by 0.2% in the energy for each area, +0.05 eV (+0.6%) in the ionisation energy and +0.12 eV (+2.4%) in the gap."], "doubts": ["Some of these results are doubtful; see the notes after them."], "thickness_at_the_crystal's_density_nm": 1.45, "r²SCAN+rVV10_phase": "Of the 96 bonds that its middle has as cut, it has broken 2, and it has made 0 new. As vectors they lie 0.18 Å from the crystal's, and have 93% of the differences between their lengths. The coordination there is 6.7. So it keeps its phase. It is only metastable, as another film that was found lies 0.47 eV a cell (29 meV per cation) lower in r²SCAN+rVV10, at the same lattice. Of the 96 bonds that that one's middle has as cut, it has broken 12, and it has made 0 new. As vectors they lie 0.50 Å from the crystal's, and have 119% of the differences between their lengths. The coordination there is 6.7. So it has left its phase, as it was cut. Of the compound's crystals that we calculated, each turned and strained to fit, the nearest to its middle is polar orthorhombic (Pca2₁), with the atoms a root-mean-square 0.08 Å off, and the next is non-polar orthorhombic (Pbcn), at 0.36 Å.", "energies": {"about": "The film's energy over that of its crystal and the gases, for the area of its two faces, so it's their mean. The cell takes up 2 HF, as free molecules at 0 K.", "surface_energy_J_per_m2": {"r²SCAN+rVV10": 0.685, "r²SCAN": 0.463, "PBEsol": 0.423, "LDA": 0.572, "one-shot HSE06": 0.361, "spread_as_percent_of_the_main_value": 47}, "the_compound's_usual_phase": "monoclinic (P2₁/c)", "the_film's_energy_over_that_phase's_crystal_and_the_gases_meV_per_cation": {"r²SCAN+rVV10": 258.4, "r²SCAN": 213.4, "PBEsol": 200.7, "LDA": 219.9, "one-shot HSE06": 200.9}, "its_own_crystal's_part_of_that_meV_per_cation": {"r²SCAN+rVV10": 60.9, "r²SCAN": 79.8, "PBEsol": 78.7, "LDA": 54.7, "one-shot HSE06": 96.6}, "coverage": "2.70 × (HF taken up) per nm²", "energy_of_the_change_from_the_bare_film_eV": {"for": "each (HF taken up)", "r²SCAN+rVV10": -2.826, "r²SCAN": -2.754, "PBEsol": -2.636, "LDA": -2.919, "one-shot HSE06": -2.705, "methods_agree_on_the_sign": "yes"}}, "r²SCAN+rVV10_stress": {"about": "The film's stress beyond its crystal's, as the mean of its two faces. It's positive where a face would shrink, and x is along the cell's first axis.", "surface_stress_N_per_m": {"xx": -1.59, "yy": 2.41, "xy": 0.43}}, "levels_eV": {"the_top's_vacuum_over_the_bottom's": {"r²SCAN+rVV10": 0.0, "r²SCAN": 0.0, "PBEsol": 0.0, "LDA": 0.0}, "about_the_edges": "Against the vacuum beside each face. The film's own edges are its last filled and first empty levels, wherever in the film they lie. The crystal's edges are those of the bulk, placed by the mean potential at the middle layers' cations, so they leave out surface states and confinement.", "the_film's_own_edges": {"r²SCAN+rVV10": {"top": {"ionisation_energy": 8.25, "electron_affinity": 3.78}, "bottom": {"ionisation_energy": 8.24, "electron_affinity": 3.78}, "gap": 4.46}, "one-shot HSE06": {"top": {"ionisation_energy": 9.0, "electron_affinity": 3.28}, "bottom": {"ionisation_energy": 9.0, "electron_affinity": 3.28}, "gap": 5.72}}, "the_crystal's_edges": {"r²SCAN+rVV10": {"top": {"ionisation_energy": 8.6, "electron_affinity": 4.02}, "bottom": {"ionisation_energy": 8.6, "electron_affinity": 4.02}, "gap": 4.58}, "one-shot HSE06": {"top": {"ionisation_energy": 9.32, "electron_affinity": 3.53}, "bottom": {"ionisation_energy": 9.32, "electron_affinity": 3.52}, "gap": 5.8}}, "change_in_the_crystal's_ionisation_energy_from_the_bare_film_as_the_faces'_mean": {"r²SCAN+rVV10": 1.51, "one-shot HSE06": 1.5, "methods_agree_on_the_sign": "yes"}}, "r²SCAN+rVV10_structure": {"about": "Coordinations are Hoppe's effective ones, with their weighted bond lengths. An anion's charge is Bader's, with its hydrogens'. A face's anions are those down to 1.2 Å under its outer layer of cations.", "space_group_within_0.05_A": "P-1", "its_cut_leaves_two_like_faces": true, "the_crystal": {"coordination": 6.7, "bond_A": 2.156, "bader_charge_e": 2.69, "anions": ["8 O on 4 cations at 2.23 Å, -1.34 e"]}, "layers_of_cations_from_the_top": {"coordination": [5.6, 6.0, 7.0, 6.5, 6.5, 7.0, 6.0, 5.6], "bond_A": [2.08, 2.116, 2.177, 2.148, 2.148, 2.177, 2.116, 2.08], "bader_charge_e": [2.67, 2.66, 2.7, 2.68, 2.68, 2.7, 2.66, 2.67]}, "spacings_between_them_A": [1.67, 1.884, 1.82, 1.809, 1.821, 1.883, 1.67], "their_changes_from_the_crystal's_percent": [-8.2, 3.6, 0.1, -0.5, 0.2, 3.5, -8.1], "each_face's_anions_and_any_foreign_ones_inside": {"top": ["1 F on 1 cation at 1.94 Å, -0.72 e", "3 O on 3 cations at 2.10 Å, -1.31 e", "1 OH on 1 cation at 1.93 Å, -0.60 e"], "bottom": ["1 F on 1 cation at 1.94 Å, -0.72 e", "3 O on 3 cations at 2.10 Å, -1.31 e", "1 OH on 1 cation at 1.93 Å, -0.60 e"]}, "cell_A": [[5.084, 0.0, 0.0], [0.0, 7.275, 0.0], [0.0, 0.0, 30.5]], "fractional_positions": {"H": "0.8618 0.1301 0.7705; 0.6329 0.7532 0.2295", "F": "0.9216 0.8772 0.7646; 0.5770 0.0063 0.2359", "O": "0.8669 0.2454 0.7549; 0.2900 0.5865 0.7143; 0.8106 0.5768 0.7019; 0.2457 0.0741 0.7001; 0.7685 0.8792 0.6603; 0.7892 0.2872 0.6512; 0.2936 0.3574 0.6468; 0.2718 0.8000 0.6428; 0.7304 0.6001 0.5978; 0.2213 0.0894 0.5950; 0.7265 0.0487 0.5843; 0.2065 0.5604 0.5779; 0.7389 0.3450 0.5368; 0.2478 0.8487 0.5352; 0.7507 0.7929 0.5250; 0.2410 0.2925 0.5250; 0.2559 0.5914 0.4754; 0.7470 0.0913 0.4753; 0.2501 0.0354 0.4651; 0.7579 0.5391 0.4637; 0.2910 0.3236 0.4224; 0.7713 0.8353 0.4161; 0.2766 0.7947 0.4054; 0.7670 0.2844 0.4025; 0.2258 0.0842 0.3576; 0.2040 0.5267 0.3535; 0.7083 0.5971 0.3491; 0.7291 0.0052 0.3402; 0.2521 0.8101 0.3003; 0.6869 0.3074 0.2984; 0.2075 0.2976 0.2860; 0.6277 0.6377 0.2451", "Zr": "0.0517 0.8132 0.7067; 0.0518 0.3483 0.7053; 0.5333 0.5835 0.6565; 0.4854 0.0809 0.6461; 0.9948 0.3265 0.5898; 0.9989 0.8239 0.5893; 0.4919 0.5705 0.5310; 0.4961 0.0722 0.5287; 0.0016 0.8122 0.4717; 0.0055 0.3139 0.4694; 0.4990 0.0601 0.4111; 0.5027 0.5574 0.4106; 0.0123 0.8034 0.3544; 0.9641 0.3007 0.3438; 0.4455 0.5359 0.2950; 0.4460 0.0711 0.2937"}}, "notes_on_the_results": {"doubts": ["Any faces with which it leaves its phase are passed over, so its faces needn't be those that it has at other thicknesses.", "The bare film that its change counts from is only metastable, 0.11 J/m² over one that has left the phase, in r²SCAN+rVV10.", "No barrier towards the lower film was calculated, so this one may only rest on a shoulder on the way there."]}, "run_times": ["a crystal's r²SCAN+rVV10 relaxation in VASP, with steps from PET-MAD, 10 runs (12 to 24 atoms): 274 to 1,537 s each on 16 vCPUs (AMD EPYC, Intel Xeon).", "a search of the faces with the learned potential PET-MAD, 5 runs (48 to 52 atoms): 214 to 364 s each on 16 vCPUs (AMD EPYC, Intel Xeon).", "a film's r²SCAN+rVV10 relaxation in VASP, with steps from PET-MAD, 10 runs (48 to 52 atoms): 267 to 2,164 s each on 16 vCPUs (AMD EPYC, Intel Xeon).", "relaxations with the learned potential PET-MAD, 4 runs (48 to 52 atoms): 56 to 134 s each on 8 vCPUs (AMD EPYC, Intel Xeon).", "a film's single points in VASP, in r²SCAN+rVV10, r²SCAN, PBEsol and the LDA, with Bader's charges by critic2, 2 runs (48 to 52 atoms): 713 to 869 s each on 16 vCPUs (AMD EPYC).", "a film's one-shot HSE06 single point in VASP, after one in r²SCAN+rVV10, 2 runs (48 to 52 atoms): 776 to 1,161 s each on 16 vCPUs (AMD EPYC).", "a crystal's single points in VASP, in r²SCAN+rVV10, r²SCAN, PBEsol and the LDA, with Bader's charges by critic2 (12 atoms): 152 s on 8 vCPUs (Intel Xeon).", "a crystal's one-shot HSE06 single point in VASP, after one in r²SCAN+rVV10, 3 runs (12 atoms): 183 to 213 s each on 8 vCPUs (AMD EPYC).", "a crystal's single points in VASP, in r²SCAN+rVV10, r²SCAN, PBEsol and the LDA, with Bader's charges by critic2, 2 runs (12 atoms): 155 to 179 s each on 16 vCPUs (AMD EPYC).", "a film's HSE06 single point in VASP, after one in r²SCAN+rVV10 (48 atoms): 4,125 s on 32 vCPUs (Intel Xeon).", "a crystal's HSE06 single point in VASP, after one in r²SCAN+rVV10 (12 atoms): 835 s on 32 vCPUs (AMD EPYC).", "a crystal's r²SCAN+rVV10 relaxation in VASP, with steps from PET-MAD, 2 runs (12 atoms): 330 to 446 s each on 8 vCPUs (Intel Xeon).", "a molecule's r²SCAN+rVV10 relaxation in VASP, and its single points in the other functionals (2 atoms): 496 s on 16 vCPUs (AMD EPYC)."]}